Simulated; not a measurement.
{"formula": "CsLiNpBr6", "space_group": "P-31c", "property": "effective masses", "method": {"name": "r²SCAN+rVV10 without spin–orbit coupling or phonons, as the bare bands' conductivity masses, averaged over each edge's carriers at 300 K", "program": "The DFT code and BoltzTraP2 26.3.1"}, "notes": ["A carrier's mass is the harmonic mean over directions.", "The distance to the next band is the least at one k-point, among the states within 0.1 eV of the edge.", "Spin–orbit coupling splits a degenerate valence top, and can make the holes' density-of-states mass lighter.", "The moments are held in their order, which a real crystal may have lost at 300 K. Another order, even of nearly the same energy, can halve or double a heavy mass.", "Values are capped at 50 mₑ. A heavier mass is only rough, and the interpolation's noise can make it far too light.", "In reality an actinide's 5f bands are much changed by spin–orbit coupling and by correlation, which are left out, so the figures for any edge that is made of them are only a rough guide.", "The remaining notes are on the crystal's structure and ground state.", "A partly filled 5f shell has several states in r²SCAN, and a calculation can end in one that is up to 0.1 eV per atom above the lowest, with another gap and another ranking of the magnetic orders.", "The ground state's moments on neptunium are the spins alone, without the orbital moments that spin–orbit coupling brings. The real moments on neptunium, and their order, may be quite different, or they may vanish.", "r²SCAN puts the filled 5f levels of neptunium too high and the empty ones too low, so the real gap may be much wider than r²SCAN's, as it was by 1.5 to 2 eV in our tests of three dioxides.", "With spin–orbit coupling a gap in r²SCAN+rVV10 is usually too narrow, so it needn't be nearer the real one than the gap without.", "r²SCAN+rVV10 can choose the wrong magnetic order, or give one to a crystal that really has none."], "caution": "Some of these results are doubtful; see the notes after them.", "values": {"electron_mass_mₑ": 41, "electron_masses_by_direction_mₑ": {"in the ab plane": 27, "along c": "over 50"}, "electron_density_of_states_mass_mₑ": 17, "effective_density_of_conduction_states_at_300_K_per_cm3": 1.7e+21, "distance_to_the_next_conduction_band_of_its_spin_eV": 0.0, "hole_mass_mₑ": 46, "hole_masses_by_direction_mₑ": {"in the ab plane": 31, "along c": "over 50"}, "hole_density_of_states_mass_mₑ": 19, "effective_density_of_valence_states_at_300_K_per_cm3": 2.2e+21, "distance_to_the_next_valence_band_of_its_spin_eV": 0.0}, "structure": {"cell": {"a": 7.022, "c": 16.347}, "sites": [["Cs", "2b", 0, 0, 0], ["Li", "2c", "1/3", "2/3", 0.25], ["Np", "2d", "2/3", "1/3", 0.25], ["Br", "12i", -0.0032, 0.3598, 0.6531]], "relaxed_in": "r²SCAN+rVV10", "starting_structure": "a calculated one from the Alexandria database"}, "ground_state": {"method": "r²SCAN+rVV10", "program": "dft", "energy_above_hull_meV_per_atom": 55, "magnetic_order": "antiferromagnetic", "kind_of_order_is_decided_in_this_method": false}, "notes_on_the_results": {"notes": ["Electrons: 27.2 mₑ in the ab plane and over 21000 along c, with a harmonic mean of 40.7. Their density-of-states mass, with all bands and valleys, is 16.7 mₑ. At the edge's own wavevector, the next band of its spin lies 0.01 eV higher. Among the states within 0.1 eV of the edge, that vertical distance falls to zero.", "Holes: 30.9 mₑ in the ab plane and over 13000 along c, with a harmonic mean of 46.2. Their density-of-states mass, with all bands and valleys, is 19.5 mₑ. Two bands of one spin meet at the edge, to within 5 meV.", "The gap of these bands, 1.75 eV, is well under HSE06's, 3.24, so their edges may be other states than the real ones, or have other shapes.", "The magnetic cell is twice as large as the crystal's primitive cell. That folds the bands, so the next band can be the same one, brought from another wavevector.", "The remaining notes are on the crystal's structure and ground state.", "The ground state's band edges weren't searched for again with spin–orbit coupling, so its gap with that may be too wide."], "on_the_method": {"known_error": "We have no test on magnets or on bands as narrow as its electrons' and holes', whose masses depend strongly on the functional, and whose real carriers often hop as small polarons."}}, "run_times": {"this_property": ["r²SCAN+rVV10 single point with band energies, 7 runs (36 atoms, 48 k-points, spin-polarised): from 8.3 min (bands at 1 k-point) to 22 min (bands at 160 k-points) on 16 vCPUs (Intel Xeon), summing to 1.8 h.", "BoltzTraP2, band interpolation and Boltzmann transport (36 atoms, 28 bands, 56 irreducible k-points): 6 s on 4 vCPUs (AMD EPYC).", "Together these used 28 vCPU-hours."]}}